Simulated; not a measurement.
{"formula": "Ca3RuO6", "space_group": "P2_1/c", "property": "lattice thermal conductivity", "of": {"temperature_K": 600}, "method": {"name": "the phonons' Boltzmann equation with three-phonon, four-phonon and isotope scattering but none by electrons or spins, and wave-like tunnelling between branches, on forces from r²SCAN", "program": "The DFT code, phono3py 4.13 and FourPhonon 1.3, with our own scripts for the force constants", "known_error": "In our test on six metals, against the lattice's part in published calculations that have the electrons' scattering, three came within 15% and three were about 2 to 4 times too high, and four carbides and nitrides that we checked for their high values were 4 to 9 times too high."}, "notes": ["The crystal is taken as perfectly ordered, and any mixing of its elements on one kind of site, as in a solid solution, would usually lower the conductivity, and greatly if their masses differ widely.", "The conductivity is a mean over directions, for the perfect lattice as it is at 0 K, whether or not that survives to this temperature.", "The force constants were fitted to the forces in 70 randomly displaced supercells, without the long-range forces of Born charges, which need a gap.", "The forces are those of the ferromagnetic state that was calculated, at 0 K. Heat that the spins carry is left out, and so is their scattering of phonons. That scattering would lower the lattice's part, above all where the spins are disordered.", "In r²SCAN the crystal has no gap, or one of under 0.1 eV. Heat that electrons carry, which is most of a good metal's, is left out, and so is their scattering of phonons. In our test, InAs, InSb and black phosphorus, whose calculated gaps are under 0.1 eV, came within 13% of their measured conductivities. Cu, TiC and θ-TaN came within 15% of the lattice's part in published calculations that have that scattering, but W was 4 times as high. Al was about 2 to 3.5 times as high as published even without it. TiN, HfN, TaC and NbC, which were checked for their high values, were 4 to 9 times as high as published lattice parts.", "The strongest bonds set the cubic forces' share, which says little of a loosely held atom.", "The carriers' medians are weighted by the heat that each mode carries, and that of the free path needn't be the product of the other two. These medians follow whichever modes still carry the heat, so more scattering can raise them.", "Branches are counted from the lowest at each wavevector.", "The phonons' mesh has 315 wavevectors, and a listed mode's share of the heat is that of all its equivalent wavevectors together. The modes nearest Γ also stand for the longer waves that the mesh misses, so their shares, and those of the lowest frequencies, depend on the mesh. The four-phonon rates are sampled at random, so the lifetime and share of a mode that is scattered mostly that way can be far off.", "Tunnelling between branches is in the conductivity, and is left out of the shares of the heat and of the medians.", "An element's sites are numbered in the order in which the structure lists them.", "The heat capacity and the diffusivity too are the vibrations' alone.", "The supercells' electrons are smeared by 0.2 eV, which weakens any anomaly that comes from the Fermi surface.", "Wavevectors q are in the reciprocal axes of the conventional cell.", "The remaining notes are on the crystal's structure and ground state.", "Without a U, r²SCAN can turn an insulating oxide or halide with moments into a metal.", "r²SCAN can give a metal moments that are too large, or that the real one lacks, and can choose the wrong order."], "caution": "Some of these results are doubtful; see the notes after them.", "structure": {"cell": {"a": 5.511, "b": 5.788, "c": 9.641, "beta": 124.73}, "sites": [["Ca", "2a", 0, 0, 0], ["Ca", "4e", 0.2657, 0.0632, 0.7461], ["Ru", "2d", 0.5, 0, 0.5], ["O", "4e", 0.1592, 0.0478, 0.2749], ["O", "4e", 0.2735, 0.6791, 0.0555], ["O", "4e", 0.4009, 0.2242, 0.0688]], "relaxed_in": "r²SCAN", "starting_structure": "a guess, made by putting other elements into another crystal's structure, and relaxing or resizing it with learned potentials"}, "values": {"conductivity_W_per_m_K": 1.8, "conductivity_by_axis_W_per_m_K": {"a": 1.9, "b": 1.7, "c": 1.9}, "isotopically_pure_conductivity_W_per_m_K": 1.8, "conductivity_in_100_nm_grains_W_per_m_K": 1.7, "conductivity_by_axis_within_one_100_nm_grain_W_per_m_K": {"a": 1.7, "b": 1.6, "c": 1.8}, "frequency_below_which_heat_is_carried_in_100_nm_grains_cm-1": {"50%": 75, "90%": 302}, "percent_of_heat_by_the_lowest_three_branches_in_100_nm_grains": 66, "lattice_thermal_diffusivity_mm2_per_s": 0.6, "isochoric_heat_capacity_MJ_per_m3_K": 3.08, "heat_carriers": {"median_free_path_nm": 9.0, "median_speed_km_per_s": 3.3, "median_lifetime_ps": 1.9, "percent_of_heat_capacity_that_carries_half_the_heat": 0.46}, "frequency_below_which_heat_is_carried_cm-1": {"50%": 65, "90%": 273}, "percent_of_heat_by_frequency_cm-1": {"0 to 100": 72, "100 to 200": 15, "200 to 300": 5, "300 to 400": 2, "400 to 500": 2, "500 to 600": 3, "over 600": 2}, "percent_of_heat_by_branch": {"1": 23, "2": 21, "3": 27, "4": 3, "5": 2, "6": 1, "7 to 60": 24}, "modes_that_carry_the_most_heat": [{"branch": 3, "at": "q = (1/9, 0, −1/5)", "equivalent_wavevectors": 2, "frequency_cm-1": 52, "speed_km_per_s": 6.6, "lifetime_ps": 6.5, "percent_of_heat": 4.5}, {"branch": 3, "at": "q = (1/9, 0, 0)", "equivalent_wavevectors": 2, "frequency_cm-1": 54, "speed_km_per_s": 6.4, "lifetime_ps": 5.8, "percent_of_heat": 4.0}, {"branch": 3, "at": "q = (0, 1/7, 0)", "equivalent_wavevectors": 2, "frequency_cm-1": 59, "speed_km_per_s": 6.9, "lifetime_ps": 3.8, "percent_of_heat": 3.5}, {"branch": 3, "at": "q = (0, 0, 1/5)", "equivalent_wavevectors": 2, "frequency_cm-1": 58, "speed_km_per_s": 6.6, "lifetime_ps": 4.3, "percent_of_heat": 3.2}, {"branch": 1, "at": "q = (1/9, 0, 0)", "equivalent_wavevectors": 2, "frequency_cm-1": 28, "speed_km_per_s": 4.0, "lifetime_ps": 11, "percent_of_heat": 3.0}, {"branch": 3, "at": "q = (1/9, 1/7, −1/5)", "equivalent_wavevectors": 4, "frequency_cm-1": 75, "speed_km_per_s": 6.1, "lifetime_ps": 2.4, "percent_of_heat": 2.6}, {"branch": 1, "at": "q = (0, 0, 1/5)", "equivalent_wavevectors": 2, "frequency_cm-1": 28, "speed_km_per_s": 3.6, "lifetime_ps": 9.6, "percent_of_heat": 2.1}, {"branch": 2, "at": "q = (0, 1/7, 1/5)", "equivalent_wavevectors": 4, "frequency_cm-1": 49, "speed_km_per_s": 3.9, "lifetime_ps": 4.3, "percent_of_heat": 1.9}], "heat_capacity_weighted_anharmonic_linewidth_percent_of_frequency": 7.5, "cubic_forces_at_classical_thermal_displacements_percent_of_harmonic": 24, "four_phonon_percent_of_heat_carrying_phonons_scattering": 20, "tunnelling_percent_of_conductivity": 41}, "ground_state": {"method": "r²SCAN", "program": "dft", "energy_above_hull_meV_per_atom": 8, "magnetic_order": "ferromagnetic"}, "notes_on_the_results": {"notes": ["The conductivity would be 16% higher without four-phonon scattering, and unchanged in the relaxation-time approximation.", "Our own correction for the longest sound waves, which phono3py's mesh samples poorly, gives 11% of the conductivity.", "The grains' walls are taken to scatter every phonon. The conductivity in grains includes 0.75 W/(m K) of tunnelling, which was calculated again with the walls' scattering added to the modes' widths. The values by axis within one grain include tunnelling.", "Tunnelling isn't calculated again for the mean values without four-phonon scattering and with one isotope of each element, but is held at 0.75 W/(m K).", "By the fitted force constants, the lowest optical mode at Γ is 89 cm⁻¹, with 36% of its kinetic energy on Ru, 34% on O (18% on O2 and 13% on O3) and 30% on Ca (26% on Ca2); and the lowest mode of the waves that double the cell, at q = (1/2, 0, 0), is 56 cm⁻¹, with 57% of its kinetic energy on Ca (34% on Ca2 and 23% on Ca1) and 43% on O (19% on O1 and 16% on O3). A mode can be low because its atoms are heavy, so these shares needn't show which atom is held most loosely.", "At 600 K its phonons are strongly damped. Heat then also shifts their frequencies, which is left out, and can change the value by a third or more.", "A separate calculation of its harmonic spectrum, by frozen waves, found no imaginary mode at its own wavevectors.", "The remaining notes are on the crystal's structure and ground state.", "The ground state leaves out spin–orbit coupling, which is strong on Ru, and can change or remove the moments, and with them the order and any gap."]}, "run_times": {"this_property": ["Drawing of randomly displaced supercells: 2 s on 4 vCPUs (AMD EPYC).", "r²SCAN single point, 74 runs (spin-polarised): from 54 s (80 atoms, 18 k-points) to 4.3 min (100 atoms, 36 k-points) on 16 vCPUs (AMD EPYC), summing to 2.5 h.", "phono3py and FourPhonon, phonon Boltzmann transport with three-phonon scattering and randomly sampled four-phonon processes, after a fit of force constants to given forces (20 atoms, 315 three-phonon q-points): 4.8 min on 16 vCPUs (Intel Xeon).", "Together these used 41 vCPU-hours."]}}